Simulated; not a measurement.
{"series": "Ti(CH3)2Cp2* → Ti(CH3)Cp2* + CH3* (Cp is cyclopentadienyl, C5H5) on C54-TiSi₂(111)", "what_changes": "the layer that covers the face", "about": "These values are gathered from the members' own records, and the series may have further members that aren't given here. A pair of members is compared in the methods that have both. The methods disagree on it if two put it in opposite orders, each by more than any stated margin, and it's otherwise too close to tell if one is within that margin. Signs are counted likewise. A percentage is null where the mean size is within the margin. Agreement between methods doesn't show that they're right.", "quantities": [{"quantity": "the top above the free molecule, in eV", "methods_and_checks": ["Plane-wave PAW DFT. rev-vdW-DF2 made the structures and vibrations, from starts that learned potentials proposed, and r²SCAN+rVV10, optB88-vdW and RPBE are single points on those structures. optB88-vdW is close kin to rev-vdW-DF2, so their agreement shows little. RPBE has no dispersion, so it binds large fragments too weakly, to the slab and to each other. A star marks what is adsorbed. Energies are electronic, with no zero-point energy unless they say so. PET-MAD ran with D3 dispersion. A covered cell keeps its whole layer, and no barrier to getting through that is counted. Against 15 barriers of small molecules on Ru, Rh, Ir and NiAl, derived from measurements (three are those of functionals that match molecular beams, one of them RPBE), the mean absolute error was 0.41 eV (46% of the mean size) in rev-vdW-DF2, 0.50 (55%) in r²SCAN+rVV10, 0.35 (39%) in optB88-vdW and 0.16 (18%) in RPBE. On average rev-vdW-DF2 put the 7 from the gas 0.56 eV (77%) too low, the 5 splittings on the surface 0.29 eV (31%) too low and the 3 recombinations 0.28 eV (22%) too high. In rev-vdW-DF2, 29 differences between them of over 0.2 eV (0.87 on average) were 58% off, and 86% had the right sign. So rev-vdW-DF2 missed our pass mark (0.2 eV and 25%, with differences under 50% off and 85% right in sign). RPBE met it. Trends between faces are barely tested. No measured case had a halogen, a precursor or a large ligand, or was on Mo or a silicide. That check is of clean faces. Among spectators only two values were checked, water's binding among O on Ru and CO's barrier to burning among O on Rh (with 0.44 of a layer, against the measured 0.5), and the mean absolute error was 0.18 eV (20% of the mean size) in rev-vdW-DF2, 0.33 (37%) in r²SCAN+rVV10, 0.18 (21%) in optB88-vdW and 0.27 (30%) in RPBE. These are too few for a pass."], "members": [{"member": "none", "rev-vdW-DF2": -0.54, "r²SCAN+rVV10": -0.63, "optB88-vdW": -0.62, "RPBE": 0.5}, {"member": "(Cp)*, 5 in the cell, or 2.8 a nm² (Cp is cyclopentadienyl, C5H5)", "note": "On the lowest proposed path DFT found no saddle, and its products relaxed straight back to the reactants. The path may rise further, so the barrier is a lower bound for it. Its own record lists doubts.", "rev-vdW-DF2": -0.56, "r²SCAN+rVV10": -0.63, "optB88-vdW": -0.75, "RPBE": 1.03}, {"member": "N(CH3)2*, 7 in the cell, or 3.9 a nm²", "note": "Its own record lists doubts.", "rev-vdW-DF2": 0.31, "r²SCAN+rVV10": 0.29, "optB88-vdW": 0.08, "RPBE": 1.77}, {"member": "I*, 10 in the cell, or 5.5 a nm²", "note": "On the lowest proposed path DFT found no saddle, and its products relaxed straight back to the reactants. The path may rise further, so the barrier is a lower bound for it. Its own record lists doubts.", "rev-vdW-DF2": -0.41, "r²SCAN+rVV10": -0.59, "optB88-vdW": -0.58, "RPBE": 1.08}, {"member": "CH3*, 14 in the cell, or 7.7 a nm²", "note": "Its own record lists doubts.", "rev-vdW-DF2": 0.5, "r²SCAN+rVV10": 0.52, "optB88-vdW": 0.38, "RPBE": 2.07}, {"member": "Cl*, 16 in the cell, or 8.8 a nm²", "note": "On the lowest proposed path DFT found no saddle, and its products relaxed straight back to the reactants. The path may rise further, so the barrier is a lower bound for it. Its own record lists doubts. ", "r²SCAN+rVV10": -0.02, "optB88-vdW": -0.15, "RPBE": 1.65}, {"member": "Si*, 16 in the cell, or 8.8 a nm²", "note": "Its own record lists doubts.", "rev-vdW-DF2": -0.67, "r²SCAN+rVV10": -0.72, "optB88-vdW": -0.77, "RPBE": 0.42}, {"member": "H*, 24 in the cell, or 13.2 a nm²", "note": "On the lowest proposed path DFT couldn't converge this step's saddle, so the barrier is only an estimate, which may be too high or too low. Its own record lists doubts. ", "r²SCAN+rVV10": 0.3, "optB88-vdW": 0.13, "RPBE": 1.17}, {"member": "Ti*, 32 in the cell, or 17.6 a nm²", "note": "On the lowest proposed path DFT couldn't converge this step's saddle, so the barrier is only an estimate, which may be too high or too low. Its own record lists doubts.", "r²SCAN+rVV10": -2.6, "optB88-vdW": -2.36, "RPBE": -0.39}]}]}